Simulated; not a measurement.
{"formula": "DyMoO4Br", "space_group": "P-1", "property": "elastic stiffness", "method": {"name": "r²SCAN, from the stresses under strains of about 1% with the atoms relaxed, at 0 K", "program": "our DFT code", "known_error": "In our tests of r²SCAN on semiconductors and insulators without moments, the bulk modulus was typically 6% from the measured one (167 crystals), and the shear modulus 4%, mostly too high (57)."}, "notes": ["The constants are the independent ones, in Voigt's notation, with x along a and y in the plane of a and b.", "The first three moduli are a polycrystal's, as Hill's means of Reuss's and Voigt's bounds, and they give the sound speeds and the Debye temperature. The hydrostatic bulk modulus is a single crystal's, in the limit of zero pressure. The minimum conductivity is Cahill's estimate of what vibrations alone would carry in the same solid fully disordered, at high temperature, and isn't the crystal's.", "An elastically stable crystal can still have unstable vibrations.", "With 4f held in the core, any softening from those electrons' order or their response to a strain is left out. In our tests on 19 such crystals of trivalent lanthanides, eight of them elements, the bulk modulus was typically 4% from the measured one.", "The remaining notes are on the crystal's structure and ground state.", "Dy is calculated as trivalent, with its 4f electrons held in the core, so their moment and levels are left out. Its PAW file is pslibrary's, regenerated with an added f projector that was set by agreement with VASP.", "The gap in r²SCAN is usually too narrow, but the 4f levels that are left out, above all Pr's and Tb's, can really lie inside a wide gap, and make the real one narrower still."], "caution": "Some of these results are doubtful; see the notes after them.", "values": {"bulk_modulus_GPa": 38.7, "shear_modulus_GPa": 20.5, "young_modulus_GPa": 52.4, "poisson_ratio": 0.27, "elastically_stable": true, "elastic_constants_GPa": {"C11": 81.0, "C12": 2.0, "C13": 32.8, "C22": 120, "C23": 17.1, "C33": 117, "C44": 11.9, "C55": 29.2, "C66": 13.5, "C14": -8.9, "C15": 10.1, "C16": 11.9, "C24": -2.1, "C25": 0.6, "C26": 7.6, "C34": 3.7, "C35": 5.4, "C36": 1.1, "C45": 2.5, "C46": 4.5, "C56": 2.0}, "density_g_per_cm3": 5.42, "hydrostatic_bulk_modulus_GPa": 30.6, "bulk_modulus_bounds_GPa": [30.6, 46.9], "shear_modulus_bounds_GPa": [12.4, 28.7], "universal_anisotropy_index": 7.1, "bulk_over_shear_modulus": 1.88, "young_moduli_along_x_y_z_GPa": [38.2, 105, 85.9], "linear_compressibilities_along_x_y_z_per_TPa": [21.5, 10.7, 0.62], "longitudinal_sound_speed_km_per_s": 3.49, "transverse_sound_speed_km_per_s": 1.95, "mean_sound_speed_km_per_s": 2.17, "debye_temperature_K": 248, "minimum_lattice_thermal_conductivity_W_per_m_K": 0.61}, "structure": {"cell": {"a": 6.895, "b": 7.209, "c": 10.859, "alpha": 103.78, "beta": 107.73, "gamma": 94.25}, "sites": [["Dy", "2i", 0.1171, 0.3406, 0.2334], ["Dy", "2i", 0.157, 0.1112, 0.7321], ["Mo", "2i", 0.2279, 0.8151, 0.1335], ["Mo", "2i", 0.2723, 0.5898, 0.6269], ["O", "2i", 0.0956, 0.0127, 0.1814], ["O", "2i", 0.134, 0.639, 0.1997], ["O", "2i", 0.1563, 0.7855, 0.702], ["O", "2i", 0.1611, 0.7326, 0.9589], ["O", "2i", 0.1679, 0.5065, 0.4503], ["O", "2i", 0.2246, 0.4043, 0.6983], ["O", "2i", 0.462, 0.3462, 0.3311], ["O", "2i", 0.5046, 0.1205, 0.7946], ["Br", "2i", 0.2391, 0.0005, 0.4799], ["Br", "2i", 0.3136, 0.284, 0.0195]], "relaxed_in": "r²SCAN", "starting_structure": "a calculated one from the Materials Project"}, "ground_state": {"method": "r²SCAN", "program": "our DFT code", "energy_above_hull_meV_per_atom": 0, "magnetic_order_without_4f_moments": "none"}, "notes_on_the_results": {"notes": ["The crystal is so anisotropic that its polycrystal's moduli are only a rough guide.", "The remaining notes are on the crystal's structure and ground state.", "Learned potentials relaxed some other structures of this formula and put them higher, and DFT didn't calculate them, so one may still be lower."]}, "run_times": {"this_property": ["Our DFT code, r²SCAN relaxation in a fixed cell for the elastic constants, 12 runs (28 atoms, 48 k-points): from 1.9 min (6 steps) to 18 min (7 steps) on 4 vCPUs, summing to 59 min.", "Our DFT code, r²SCAN relaxation in a fixed cell for the elastic constants (28 atoms, 48 k-points, 3 steps): 4 s on one H100 GPU.", "Together these used 3.9 vCPU-hours and 4 s of an H100."]}}